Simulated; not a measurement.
{"formula": "KAl3Ge2O9", "space_group": "P6_3/mmc", "property": "spin–orbit splittings at the band edges", "method": {"name": "r²SCAN with spin–orbit coupling", "program": "dft", "known_error": "In our tests on 11 semiconductors with no atom heavier than tellurium, r²SCAN's split-off energies were typically 5% under the measured ones (in Carrier and Wei, arXiv:cond-mat/0403409), while its gaps are usually too narrow, and its spin splittings have had only one test against measurement (Sakano et al., arXiv:1205.3005)."}, "notes": ["The bands, and so the gap, were made self-consistent with spin–orbit coupling, with no atom moved.", "The crystal has an inversion, which with time reversal keeps every level twofold, so no band's spins are split.", "The remaining notes are on the crystal's structure and ground state.", "The gap in r²SCAN is typically 20 to 30% too narrow, by our tests."], "values": {"r²SCAN_gap_without_the_coupling_eV": 4.65, "r²SCAN_gap_with_the_coupling_eV": 4.65, "valence_top_at": "H", "conduction_bottom_at": "Γ", "valence_spin_splitting_meV": 0, "valence_spin_splitting_coefficient_α_eV_Å": 0, "conduction_spin_splitting_meV": 0, "conduction_spin_splitting_coefficient_α_eV_Å": 0}, "structure": {"cell": {"a": 5.635, "c": 13.649}, "sites": [["K", "2c", "1/3", "2/3", 0.25], ["Al", "6g", 0.5, 0, 0], ["Ge", "4e", 0, 0, 0.1221], ["O", "2b", 0, 0, 0.25], ["O", "4f", "1/3", "2/3", 0.5609], ["O", "12k", 0.1699, 0.3398, 0.0812]], "relaxed_in": "r²SCAN", "starting_structure": "a guess, made by putting other elements into another crystal's structure, and relaxing or resizing it with learned potentials"}, "ground_state": {"method": "r²SCAN", "program": "dft", "energy_above_hull_meV_per_atom": 0, "magnetic_order": "none"}, "notes_on_the_results": {"notes": ["Without the coupling, neither edge is a threefold level that lies clear of the other bands, so no split-off energy is given."]}, "run_times": {"this_property": ["r²SCAN+SOC single point with band energies (30 atoms, 32 k-points, with a search for the band edges over many further k-points): 18 s on 16 vCPUs (Intel Xeon)."]}}